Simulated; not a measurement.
{"formula": "Zr2Ir4GaSi3", "space_group": "P-4m2", "property": "electric field gradients and quadrupole couplings", "method": {"name": "r²SCAN", "program": "dft", "known_error": "These runs use's own PAW data, which differ from the ground state's."}, "notes": ["The gradients are for atoms at rest. Vzz is the tensor's principal value of largest size. A coupling is the size of eQVzz/h, for the isotope's tabulated quadrupole moment Q (Stone, IAEA, INDC(NDS)-0833, 2021). A site's number counts its element's sites in the structure's order.", "Spin–orbit coupling is left out, which can move the gradients at and beside Ir. In our tests it moved some heavy elements' by next to nothing, and Bi's in Bi₂Se₃ by over half."], "structure": {"cell": {"a": 4.025, "c": 9.861}, "sites": [["Zr", "2g", 0, 0.5, 0.2503], ["Ir", "1a", 0, 0, 0], ["Ir", "1b", 0.5, 0.5, 0], ["Ir", "2g", 0, 0.5, 0.638], ["Ga", "1c", 0.5, 0.5, 0.5], ["Si", "1d", 0, 0, 0.5], ["Si", "2g", 0, 0.5, 0.8684]], "relaxed_in": "r²SCAN", "starting_structure": "a calculated one from the Alexandria database"}, "values": {"sites": {"Zr": {"Vzz_1e21_V_per_m2": 5.4, "asymmetry": 0.09, "isotope": "91Zr", "quadrupole_coupling_size_MHz": 23.0, "highest_NQR_line_MHz": 6.89}, "Ir1": {"Vzz_1e21_V_per_m2": 6.48, "asymmetry": 0.0, "Vzz_axis": "along c", "isotope": "191Ir", "quadrupole_coupling_size_MHz": 128, "highest_NQR_line_MHz": 63.9}, "Ir2": {"Vzz_1e21_V_per_m2": 5.44, "asymmetry": 0.0, "Vzz_axis": "along c", "isotope": "191Ir", "quadrupole_coupling_size_MHz": 107, "highest_NQR_line_MHz": 53.6}, "Ir3": {"Vzz_1e21_V_per_m2": -6.22, "asymmetry": 0.2, "Vzz_axis": "at right angles to c", "isotope": "191Ir", "quadrupole_coupling_size_MHz": 123, "highest_NQR_line_MHz": 61.8}, "Ga": {"Vzz_1e21_V_per_m2": -1.85, "asymmetry": 0.0, "isotope": "69Ga", "quadrupole_coupling_size_MHz": 7.66, "highest_NQR_line_MHz": 3.83}, "Si1": {"Vzz_1e21_V_per_m2": 0.0}, "Si2": {"Vzz_1e21_V_per_m2": -2.73, "asymmetry": 0.0}}}, "ground_state": {"method": "r²SCAN", "program": "dft", "energy_above_hull_meV_per_atom": 66, "magnetic_order": "none"}, "notes_on_the_results": {"notes": ["By Löwdin's projections in the DFT code, Ir1's d orbitals hold 8.10 electrons, and dxy + dx²−y² − (dxz + dyz)/2 − dz² is −0.16, with z along the axis of Vzz; Ir2's d orbitals hold 8.09 electrons, and dxy + dx²−y² − (dxz + dyz)/2 − dz² is −0.15, with z along the axis of Vzz; Ir3's d orbitals hold 8.18 electrons, and dxy + dx²−y² − (dxz + dyz)/2 − dz² is +0.03, with z along the axis of Vzz. These counts move charge from anions to cations, so they compare only between sites with like neighbours, and to about 0.03 electron. A positive imbalance makes Vzz more positive, but uneven p orbitals, which aren't counted, often outweigh it.", "At Si1, Vzz is under 0.005 in size, and is counted as zero.", "The gradient at Ir1, Ir2 and Ir3 is less sure than the known error says.", "At Zr, Ga and Si2, a coarser mesh of k-points may change the gradient by up to a quarter, or by 0.04 × 10²¹ V/m² where it is small."]}, "run_times": {"this_property": ["r²SCAN single point with electric field gradients (10 atoms, 2,400 k-points): 72 s on 4 vCPUs (Intel Xeon).", "r²SCAN single point with electric field gradients on a coarser k-mesh as a check (10 atoms, 1,152 k-points): 60 s on 4 vCPUs (Intel Xeon).", "r²SCAN single point (10 atoms, 576 k-points): 37 s on 4 vCPUs (AMD EPYC).", "Together these used 11 vCPU-minutes."]}}